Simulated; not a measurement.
{"formula": "Ho11In6Ge4", "space_group": "I4/mmm", "property": "electric field gradients and quadrupole couplings", "method": {"name": "r²SCAN", "program": "our DFT code", "known_error": "In our tests on 74 crystals, 83 quadrupole couplings of various elements lay typically 10% from the measured ones, and within 25% four times in five, though small ones can be far off."}, "notes": ["The gradients are for atoms at rest. Vzz is the tensor's principal value of largest size. A coupling is the size of eQVzz/h, for the isotope's tabulated quadrupole moment Q (Stone, IAEA, INDC(NDS)-0833, 2021). A site's number counts its element's sites in the structure's order.", "Spin–orbit coupling is left out, which can move the gradients at and beside In. In our tests it moved some heavy elements' by next to nothing, and Bi's in Bi₂Se₃ by over half.", "In our tests on five metals of lanthanides with 4f in the core, each relaxed in both codes, our DFT code's and VASP's gradients at atoms other than the lanthanide and Pt differed by up to a quarter, and small ones and their asymmetries by more.", "Any hyperfine field from the 4f moments of Ho is left out.", "The remaining notes are on the crystal's structure and ground state.", "Ho is calculated as trivalent, with its 4f electrons held in the core, so their moment and levels are left out. Its PAW file is pslibrary's, regenerated with an added f projector that was set by agreement with VASP."], "caution": "Some of these results are doubtful; see the notes after them.", "structure": {"cell": {"a": 11.408, "c": 16.15}, "sites": [["Ho", "4e", 0, 0, 0.3322], ["Ho", "8h", 0.1684, 0.1684, 0], ["Ho", "16n", 0, 0.25, 0.1873], ["Ho", "16n", 0, 0.3457, 0.399], ["In", "8h", 0.3715, 0.3715, 0], ["In", "16m", 0.2063, 0.2063, 0.3295], ["Ge", "4d", 0, 0.5, 0.25], ["Ge", "4e", 0, 0, 0.1221], ["Ge", "8i", 0.3465, 0, 0]], "relaxed_in": "r²SCAN", "starting_structure": "a calculated one from the Materials Project"}, "values": {"sites": {"Ho1": {"Vzz_1e21_V_per_m2": null}, "Ho2": {"Vzz_1e21_V_per_m2": null}, "Ho3": {"Vzz_1e21_V_per_m2": null}, "Ho4": {"Vzz_1e21_V_per_m2": null}, "In1": {"Vzz_1e21_V_per_m2": 3.1, "asymmetry": 0.8, "Vzz_axis": "at right angles to c (towards a neighbouring Ho)", "isotope": "115In", "quadrupole_coupling_size_MHz": 57.9, "highest_NQR_line_MHz": 9.12}, "In2": {"Vzz_1e21_V_per_m2": 16.6, "asymmetry": 0.27, "Vzz_axis": "towards a neighbouring In", "isotope": "115In", "quadrupole_coupling_size_MHz": 310, "highest_NQR_line_MHz": 51.3}, "Ge1": {"Vzz_1e21_V_per_m2": -1.3, "asymmetry": 0.0, "isotope": "73Ge", "quadrupole_coupling_size_MHz": 6.18, "highest_NQR_line_MHz": 1.03}, "Ge2": {"Vzz_1e21_V_per_m2": 5.05, "asymmetry": 0.0, "isotope": "73Ge", "quadrupole_coupling_size_MHz": 23.9, "highest_NQR_line_MHz": 3.99}, "Ge3": {"Vzz_1e21_V_per_m2": 3.39, "asymmetry": 0.5, "isotope": "73Ge", "quadrupole_coupling_size_MHz": 16.1, "highest_NQR_line_MHz": 2.62}}}, "ground_state": {"method": "r²SCAN", "program": "our DFT code", "energy_above_hull_meV_per_atom": 0, "magnetic_order_without_4f_moments": "none"}, "notes_on_the_results": {"notes": ["In 10²¹ V/m², Vzz comes out as +4.78 (asymmetry 0.00) at Ho1, −19.6 (asymmetry 0.04) at Ho2, +4.51 (asymmetry 0.83) at Ho3 and +9.36 (asymmetry 0.05) at Ho4. That isn't given as a value, since the 4f electrons are frozen as a round shell, which leaves out their own gradient.", "By Löwdin's projections, In1's p orbital along the axis of Vzz holds 0.74 electrons, and the two across it 0.80 each on average; In2's p orbital along the axis of Vzz holds 0.66 electrons, and the two across it 0.95 each on average. These counts move charge from anions to cations, so they compare only between sites with like neighbours, and to about 0.03 electron. In our tests such counts followed large changes of a gradient, but not always those of about 10%.", "At Ge1, Ge2 and Ge3, a coarser mesh of k-points may change the gradient by up to a quarter, or by 0.04 × 10²¹ V/m² where it is small.", "Where the asymmetry is near 1, Vzz's sign and axis say little."]}, "run_times": {"this_property": ["Our DFT code, r²SCAN single point with electric field gradients, 2 runs (42 atoms): 55 s (75 k-points) and 77 s (5×5×5 k-mesh) on 16 vCPUs (Intel Xeon).", "Our DFT code, r²SCAN single point (42 atoms, 5×5×5 k-mesh): 94 s on 16 vCPUs (Intel Xeon).", "Together these used 60 vCPU-minutes."]}}